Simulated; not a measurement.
{"conductor": "Cu (fcc)", "boundary": "Σ3 (111)[1-10] symmetric tilt boundary (the coherent twin)", "disorientation_deg": 60.0, "guest": "Si", "series": ["The resistance that guests add to the Σ3 (111)[1-10] symmetric tilt boundary of Cu (fcc)", "The resistance that Si adds to conductors' grain boundaries"], "method": "Landauer transmission at zero bias between two semi-infinite perfect crystals, from plane-wave PAW DFT in our DFT code, in r²SCAN, PBEsol and LAK (the meta-GGA of Lebeda, Aschebrock and Kümmel), all on one structure. The junction's potential comes from a slab of 69 atoms, with about 15 Å or more of each crystal, k-points that span 38 Å or more, a Gaussian smearing of 0.1 eV and no search for lower electronic states. Each crystal's potential comes from a bulk run of its own. The plane waves fade out smoothly around 450 eV in r²SCAN, 360 eV in PBEsol and 570 eV in LAK. The conductance per area, G, is averaged over the electrons' energies at 300 K, with the atoms at rest, and is summed over 1,532 inequivalent k-points in r²SCAN, which the program refined. With G₁ and G₂ the perfect crystals' ballistic conductances, the specific resistance is 1/G − (1/G₁ + 1/G₂)/2, a formula that takes the arriving electrons' directions to be randomised. 1 fΩ m² is 10⁻¹⁵ Ω m². Those sizes and methods are of the cell with 6.02 guests per nm². The clean boundary has the same cutoffs, in its own repeat.", "structure_found_by": "The clean boundary is flat, ordered and at 0 K. 3,379 trials on interatomic potentials, ranked by the learned potential PET-MAD, proposed its forms. r²SCAN relaxed the best in a periodic bicrystal, whose boundaries are about 12 Å apart, and this is the lowest that ended soundly, or the simplest that ties with it. It was then set between two perfect crystals at r²SCAN's lattice, which were held at the offset of that bicrystal's grains, and r²SCAN relaxed the 19 Å between them again, in a slab with about 7 Å or more of each. At 1.51 guests per nm², a learned potential proposed the guest's sites, r²SCAN relaxed 3 of them, and the lowest sound one was taken. Each denser cell starts from that site in a smaller repeat, with no new search, so it needn't be the lowest form at its coverage, and whether it would form wasn't calculated. Every cell was relaxed as a bicrystal with guests at one of its two boundaries, whose grains could part and slide, and then between perfect crystals as the clean one was. The guests are an ordered array, and not a random one. The dilute guest had no moment over 0.1 μB, so no cell has spin.", "tests": "On 15 ordered grain boundaries in 11 conductors, 25 Å of each crystal in the slab changed the resistance by at most 0.5%. Relaxing a region about 10 Å thicker around each of those boundaries changed its resistance by at most 2%. As a second code, SIESTA with TBtrans repeated 200 of our smaller ordered boundaries in PBEsol, on the same structures and by the same formula. Of those, 95 had a guest, and 183 were drawn at random. It gave no result on 2 more. Our DFT code's whole resistance differed from SIESTA's by a median 1.3%, and by at most 20%. In seven null tests, in which the guest was the host's own atom in a shaken supercell, the resistance came within 1.5% of the clean boundary's, and our margin for a real change is twice that. Without the refined run, what the guests add in the main method moved by a median 0.2% of the clean boundary's resistance, and by at most 3%, in 51 cells of 19 cases. A null test at copper's coherent twin was then 3.6% off, so without that run the margin is 7% at a boundary that reflects under a tenth.", "lab_check": "We found no usable measurement of what a known amount of an impurity adds to a boundary's resistance. On elemental metals' clean boundaries this method missed its lab check, as in earlier studies, since real polycrystals resisted up to several times as much.", "the_dilute_site": {"about": "In r²SCAN, PBEsol and RPBE, on r²SCAN's structures, scaled to each method's lattice, at a fixed length and at 0 K. A negative energy favours the boundary over the guest's lowest site in the bulk. In 20 tests, twice the area moved such an energy by about 0.04 eV on average (3 to 6% of the mean size), and by 0.2 eV at most. The lab check above isn't of these energies.", "sort": "in place of Cu", "distance_from_the_boundary's_plane_A": 0.0, "segregation_energy_eV": {"r²SCAN": -0.02, "PBEsol": -0.02, "RPBE": -0.01}}, "by_coverage": [{"guests_per_nm2": 1.51, "guests'_spacing_along_their_rows_and_between_those_A": [8.8, 7.6], "doubts": ["Some of these results are doubtful; see the notes after them."], "results": {"r²SCAN": {"specific_resistance_fOhm_m2": 0.0813, "conductance_per_fOhm_m2": 1.023, "perfect_crystal's_ballistic_conductance_per_fOhm_m2": 1.12, "percent_of_channels_reflected": 8.32, "program's_estimate_of_the_k_sum's_error_in_the_conductance_percent": 0.2}, "PBEsol": {"specific_resistance_fOhm_m2": 0.0764, "conductance_per_fOhm_m2": 1.027, "perfect_crystal's_ballistic_conductance_per_fOhm_m2": 1.11, "percent_of_channels_reflected": 7.85, "program's_estimate_of_the_k_sum's_error_in_the_conductance_percent": 0.2}, "LAK": {"specific_resistance_fOhm_m2": 0.0875, "conductance_per_fOhm_m2": 1.016, "perfect_crystal's_ballistic_conductance_per_fOhm_m2": 1.12, "percent_of_channels_reflected": 8.89, "program's_estimate_of_the_k_sum's_error_in_the_conductance_percent": 0.2}}, "clean_boundary's_specific_resistance_fOhm_m2": {"r²SCAN": 0.0251, "PBEsol": 0.0267, "LAK": 0.0257}, "added_resistance_fOhm_m2": {"r²SCAN": 0.0562, "PBEsol": 0.0497, "LAK": 0.0618}, "added_as_percent_of_the_clean": {"r²SCAN": 224, "PBEsol": 187, "LAK": 241}, "agreement": "All 3 methods with a value have it raise the resistance, by 187% to 241%.", "in_r²SCAN": {"guest's_neighbours_within_1.25_times_its_shortest_bonds_A": {"Cu": [2.52, 2.52, 2.52, 2.52, 2.52, 2.52, 2.52, 2.52, 2.52, 2.52, 2.52, 2.52]}, "widening_over_the_clean_boundary_A": 0.0, "grains'_slide_from_the_start_A": 0.0, "largest_change_in_a_distance_under_3.5_A_from_the_start_A": 0.01, "guest's_Bader_charge_e": 0.09}, "notes_on_the_results": {"doubts": ["In r²SCAN and PBEsol and LAK this cell or the clean one lacks the second, refined self-consistent run, so their difference is less sure."]}}, {"guests_per_nm2": 3.01, "guests'_spacing_along_their_rows_and_between_those_A": [5.1, 6.6], "doubts": ["Some of these results are doubtful; see the notes after them."], "results": {"r²SCAN": {"specific_resistance_fOhm_m2": 0.132, "conductance_per_fOhm_m2": 0.9726, "perfect_crystal's_ballistic_conductance_per_fOhm_m2": 1.12, "percent_of_channels_reflected": 12.8, "program's_estimate_of_the_k_sum's_error_in_the_conductance_percent": 0.1}, "PBEsol": {"specific_resistance_fOhm_m2": 0.124, "conductance_per_fOhm_m2": 0.9786, "perfect_crystal's_ballistic_conductance_per_fOhm_m2": 1.11, "percent_of_channels_reflected": 12.2, "program's_estimate_of_the_k_sum's_error_in_the_conductance_percent": 0.1}, "LAK": {"specific_resistance_fOhm_m2": 0.142, "conductance_per_fOhm_m2": 0.9625, "perfect_crystal's_ballistic_conductance_per_fOhm_m2": 1.12, "percent_of_channels_reflected": 13.7, "program's_estimate_of_the_k_sum's_error_in_the_conductance_percent": 0.1}}, "clean_boundary's_specific_resistance_fOhm_m2": {"r²SCAN": 0.0251, "PBEsol": 0.0267, "LAK": 0.0257}, "added_resistance_fOhm_m2": {"r²SCAN": 0.107, "PBEsol": 0.0978, "LAK": 0.117}, "added_as_percent_of_the_clean": {"r²SCAN": 425, "PBEsol": 367, "LAK": 454}, "agreement": "All 3 methods with a value have it raise the resistance, by 367% to 454%.", "in_r²SCAN": {"guest's_neighbours_within_1.25_times_its_shortest_bonds_A": {"Cu": [2.52, 2.52, 2.52, 2.52, 2.52, 2.52, 2.53, 2.53, 2.53, 2.53, 2.53, 2.53]}, "widening_over_the_clean_boundary_A": 0.02, "grains'_slide_from_the_start_A": 0.0, "largest_change_in_a_distance_under_3.5_A_from_the_start_A": 0.07, "guest's_Bader_charge_e": 0.08}, "notes_on_the_results": {"doubts": ["In r²SCAN and PBEsol and LAK this cell or the clean one lacks the second, refined self-consistent run, so their difference is less sure."]}}, {"guests_per_nm2": 6.02, "guests'_spacing_along_their_rows_and_between_those_A": [4.4, 3.8], "doubts": ["Some of these results are doubtful; see the notes after them."], "results": {"r²SCAN": {"specific_resistance_fOhm_m2": 0.214, "conductance_per_fOhm_m2": 0.9009, "perfect_crystal's_ballistic_conductance_per_fOhm_m2": 1.12, "percent_of_channels_reflected": 19.2, "program's_estimate_of_the_k_sum's_error_in_the_conductance_percent": 0.3}, "PBEsol": {"specific_resistance_fOhm_m2": 0.203, "conductance_per_fOhm_m2": 0.9092, "perfect_crystal's_ballistic_conductance_per_fOhm_m2": 1.12, "percent_of_channels_reflected": 18.5, "program's_estimate_of_the_k_sum's_error_in_the_conductance_percent": 0.4}, "LAK": {"specific_resistance_fOhm_m2": 0.228, "conductance_per_fOhm_m2": 0.8883, "perfect_crystal's_ballistic_conductance_per_fOhm_m2": 1.11, "percent_of_channels_reflected": 20.3, "program's_estimate_of_the_k_sum's_error_in_the_conductance_percent": 0.5}}, "clean_boundary's_specific_resistance_fOhm_m2": {"r²SCAN": 0.0251, "PBEsol": 0.0267, "LAK": 0.0257}, "added_resistance_fOhm_m2": {"r²SCAN": 0.189, "PBEsol": 0.176, "LAK": 0.203}, "added_as_percent_of_the_clean": {"r²SCAN": 751, "PBEsol": 662, "LAK": 789}, "agreement": "All 3 methods with a value have it raise the resistance, by 662% to 789%.", "in_r²SCAN": {"guest's_neighbours_within_1.25_times_its_shortest_bonds_A": {"Cu": [2.52, 2.52, 2.52, 2.52, 2.52, 2.52, 2.53, 2.53, 2.53, 2.53, 2.53, 2.53]}, "widening_over_the_clean_boundary_A": -0.01, "grains'_slide_from_the_start_A": 0.0, "largest_change_in_a_distance_under_3.5_A_from_the_start_A": 0.07, "guest's_Bader_charge_e": 0.07}, "notes_on_the_results": {"doubts": ["In r²SCAN and PBEsol and LAK this cell or the clean one lacks the second, refined self-consistent run, so their difference is less sure."]}}], "the_boundary": {"about": "In r²SCAN, for the clean boundary in the periodic bicrystal. A bond joins atoms within 3.05 Å. An atom is disturbed if its neighbours lie, as a root mean square, over a tenth of the shortest bond from their places in either grain. So small an energy is sensitive to the k-points. ", "lattice_constants_A": [3.576, 3.576, 3.576], "energy_J_m2": 0.024, "excess_volume_A3_per_A2": 0.0, "repeat's_area_A2": 5.5, "the_boundary's_plane_is": "a mirror", "disturbed_atoms_per_nm2": 18.1, "net_bonds_missing_per_nm2": 0.0, "shortest_distances_A": {"bicrystal": {"Cu–Cu": 2.53}, "bulk": {"Cu–Cu": 2.53}}}, "structure_at_6.02_guests_per_nm2": {"guest's_place_among_the_atoms_between_counted_from_0": 14, "repeat_in_the_plane_A": [[3.7926, 2.1896, 0.0], [-3.7926, 2.1896, 0.0]], "lower_crystal": {"fills_the_heights_below_A": 3.086, "vectors_A": [[1.2642, -2.1896, 0.0], [2.5284, 0.0, 0.0], [1.2642, -0.7299, 2.0644]], "atoms_A": [["Cu", -0.011, 2.198, 6.182]]}, "atoms_between_A": [["Cu", -1.276, 2.928, 4.117], ["Cu", 1.253, 2.928, 4.117], ["Cu", -0.011, 0.738, 4.117], ["Cu", 2.517, 2.198, 6.178], ["Cu", -0.011, 2.198, 6.178], ["Cu", -2.54, 2.198, 6.179], ["Cu", -0.014, 3.657, 8.244], ["Cu", 1.253, 1.472, 8.244], ["Cu", -1.273, 1.467, 8.244], ["Cu", 1.252, 2.943, 10.305], ["Cu", -1.289, 2.922, 10.305], ["Cu", 0.001, 0.732, 10.305], ["Cu", -0.012, 2.199, 12.375], ["Cu", 2.517, 2.199, 12.375], ["Si", -2.54, 2.199, 12.375], ["Cu", 0.001, 0.732, 14.445], ["Cu", 1.252, 2.944, 14.445], ["Cu", -1.289, 2.922, 14.445], ["Cu", -1.273, 1.468, 16.506], ["Cu", -0.014, 3.657, 16.506], ["Cu", 1.252, 1.472, 16.506], ["Cu", -2.54, 2.199, 18.57], ["Cu", -0.012, 2.199, 18.572], ["Cu", 2.517, 2.199, 18.572], ["Cu", -1.276, 2.928, 20.633], ["Cu", -0.011, 0.739, 20.633], ["Cu", 1.252, 2.929, 20.633]], "upper_crystal": {"fills_the_heights_above_A": 21.664, "vectors_A": [[-1.2642, 2.1896, 0.0], [-2.5284, 0.0, 0.0], [-1.2642, 0.7299, 2.0644]], "atoms_A": [["Cu", -0.012, 2.198, 18.567]]}}, "notes_on_the_results": {"doubts": ["In r²SCAN the guest hardly binds to this boundary, if at all, so it wouldn't gather there. Its site lies 0.0 Å from the plane."]}, "run_times": ["r²SCAN relaxation between two leads, in our DFT code, 2 runs (15 to 45 atoms): 8 to 56 s each on 16 vCPUs (AMD EPYC).", "r²SCAN relaxation of a bicrystal and its third vector, in our DFT code (144 atoms): 355 s on 32 vCPUs (Intel Xeon).", "r²SCAN relaxation of a bicrystal and its third vector, in our DFT code (144 atoms): 11 s on one H200.", "r²SCAN relaxation between two leads, in our DFT code (180 atoms): 21 s on one H100.", "r²SCAN transmission in our DFT code (276 atoms): 627 s on one H100.", "PBEsol transmission in our DFT code (276 atoms): 488 s on one H100.", "LAK transmission in our DFT code (276 atoms): 550 s on one H100.", "r²SCAN transmission in our DFT code, 2 runs (23 to 69 atoms): 49 to 830 s each on 16 vCPUs (AMD EPYC).", "PBEsol transmission in our DFT code, 2 runs (23 to 69 atoms): 35 to 664 s each on 16 vCPUs (AMD EPYC, Intel Xeon).", "LAK transmission in our DFT code, 2 runs (23 to 69 atoms): 79 to 793 s each on 16 vCPUs (AMD EPYC, Intel Xeon).", "r²SCAN relaxation of a bicrystal and its third vector, in our DFT code, 4 runs (36 to 72 atoms): 10 to 64 s each on 16 vCPUs (AMD EPYC, Intel Xeon).", "r²SCAN relaxation between two leads, in our DFT code (90 atoms): 97 s on 32 vCPUs (Intel Xeon).", "r²SCAN transmission in our DFT code (138 atoms): 4,059 s on 32 vCPUs (AMD EPYC).", "PBEsol transmission in our DFT code (138 atoms): 7,386 s on 32 vCPUs (AMD EPYC 9755).", "LAK transmission in our DFT code (138 atoms): 3,814 s on 32 vCPUs (AMD EPYC)."]}